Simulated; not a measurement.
{"series": "Permittivity and gap: rutile TiO₂ with n times 2 Al for Ti and 1 O vacancy, in the lowest arrangement found, as a (100) film at −2% biaxial strain", "what_changes": "the share", "about": "These values are gathered from the members' own records, and the series may have further members that aren't given here. A pair of members is compared in the methods that have both. The methods disagree on it if two put it in opposite orders, each by more than any stated margin, and it's otherwise too close to tell if one is within that margin. Signs are counted likewise. A percentage is null where the mean size is within the margin. Agreement between methods doesn't show that they're right.", "quantities": [{"quantity": "1000 over the static permittivity normal to the film", "methods_and_checks": [{"for": ["n = 0"], "about": "DFT in VASP at 0 K, in small ordered cells, from structures that the learned potential PET-MAD proposed. Each functional has its own relaxations. A ferroelectric cell's permittivity is that of one frozen domain. So a dopant or strain that makes it more polar can lower it here, and yet raise it at room temperature, by bringing the Curie point nearer. No such permittivity has a check against measurements. Of the checks against measurements that bear on such cells, r²SCAN+rVV10 passed 1 and missed 3, as the members' records say. Undoped rutile TiO₂ is much too soft here. Its permittivity in r²SCAN+rVV10 is about 270 along a and 440 along c, against a measured 90 and 167 at room temperature, and 115 and 251 at 4 K (Samara and Peercy). So it probably turns polar too readily with strain or dopants. In PBEsol even the stress-free crystal distorts, by its vibration at (½, ½, ¼), which the real one doesn't."}, {"for": ["n = 1 in 16 formula units, Ti₁₄Al₂O₃₁", "n = 1 in 8 formula units, Ti₆Al₂O₁₅"], "about": "DFT in VASP at 0 K, in small ordered cells, from structures that the learned potential PET-MAD proposed. Each functional has its own relaxations. A ferroelectric cell's permittivity is that of one frozen domain. So a dopant or strain that makes it more polar can lower it here, and yet raise it at room temperature, by bringing the Curie point nearer. No such permittivity has a check against measurements. Of the checks against measurements that bear on such cells, r²SCAN+rVV10 passed 1 and missed 4, as the members' records say. It missed the check of changes with doping and alloying. A doped cell is one arrangement in one shape of cell, either of which can decide the sign of a change. Undoped rutile TiO₂ is much too soft here. Its permittivity in r²SCAN+rVV10 is about 270 along a and 440 along c, against a measured 90 and 167 at room temperature, and 115 and 251 at 4 K (Samara and Peercy). So it probably turns polar too readily with strain or dopants. In PBEsol even the stress-free crystal distorts, by its vibration at (½, ½, ¼), which the real one doesn't."}], "members": [{"member": "n = 0", "r²SCAN+rVV10": 4.7, "PBEsol": 3.2, "LDA": 5.7}, {"member": "n = 1 in 16 formula units, Ti₁₄Al₂O₃₁", "note": "By formal charges, its ions' shifts give a polarisation in µC/cm² of 7.8 in r²SCAN+rVV10, 8.1 in PBEsol and 7.9 in the LDA. Its own record lists a doubt.", "r²SCAN+rVV10": 12.6, "PBEsol": 8.7, "LDA": 13.8}, {"member": "n = 1 in 8 formula units, Ti₆Al₂O₁₅", "note": "As the cell repeats, its added Al atoms form endless sheets of sites under 4.7 Å apart. By formal charges, its ions' shifts give a polarisation in µC/cm² of 10.9 in r²SCAN+rVV10, 12.2 in PBEsol and 9.9 in the LDA.", "r²SCAN+rVV10": 31.7, "PBEsol": 32.5, "LDA": 29.1}], "agreement": {"margin": 0.4, "all methods": {"on_each_member's_sign": {"agree": 3, "disagree": 0}, "on_each_pair's_order": {"agree": 3, "disagree": 0}}, "PBEsol against r²SCAN+rVV10": {"on_each_member's_sign": {"agree": 3, "disagree": 0}, "on_each_pair's_order": {"agree": 3, "disagree": 0}, "mean_difference": -1.53, "mean_absolute_difference_as_percent_of_the_mean_size": 12.7, "mean_absolute_difference_in_changes_between_members_as_percent_of_their_mean_size": 17.4}, "LDA against r²SCAN+rVV10": {"on_each_member's_sign": {"agree": 3, "disagree": 0}, "on_each_pair's_order": {"agree": 3, "disagree": 0}, "mean_difference": -0.133, "mean_absolute_difference_as_percent_of_the_mean_size": 9.8, "mean_absolute_difference_in_changes_between_members_as_percent_of_their_mean_size": 14.1}}}, {"quantity": "1000 over the mean static permittivity", "methods_and_checks": [{"for": ["n = 0"], "about": "DFT in VASP at 0 K, in small ordered cells, from structures that the learned potential PET-MAD proposed. Each functional has its own relaxations. A ferroelectric cell's permittivity is that of one frozen domain. So a dopant or strain that makes it more polar can lower it here, and yet raise it at room temperature, by bringing the Curie point nearer. No such permittivity has a check against measurements. Of the checks against measurements that bear on such cells, r²SCAN+rVV10 passed 1 and missed 3, as the members' records say. Undoped rutile TiO₂ is much too soft here. Its permittivity in r²SCAN+rVV10 is about 270 along a and 440 along c, against a measured 90 and 167 at room temperature, and 115 and 251 at 4 K (Samara and Peercy). So it probably turns polar too readily with strain or dopants. In PBEsol even the stress-free crystal distorts, by its vibration at (½, ½, ¼), which the real one doesn't."}, {"for": ["n = 1 in 16 formula units, Ti₁₄Al₂O₃₁", "n = 1 in 8 formula units, Ti₆Al₂O₁₅"], "about": "DFT in VASP at 0 K, in small ordered cells, from structures that the learned potential PET-MAD proposed. Each functional has its own relaxations. A ferroelectric cell's permittivity is that of one frozen domain. So a dopant or strain that makes it more polar can lower it here, and yet raise it at room temperature, by bringing the Curie point nearer. No such permittivity has a check against measurements. Of the checks against measurements that bear on such cells, r²SCAN+rVV10 passed 1 and missed 4, as the members' records say. It missed the check of changes with doping and alloying. A doped cell is one arrangement in one shape of cell, either of which can decide the sign of a change. Undoped rutile TiO₂ is much too soft here. Its permittivity in r²SCAN+rVV10 is about 270 along a and 440 along c, against a measured 90 and 167 at room temperature, and 115 and 251 at 4 K (Samara and Peercy). So it probably turns polar too readily with strain or dopants. In PBEsol even the stress-free crystal distorts, by its vibration at (½, ½, ¼), which the real one doesn't."}], "members": [{"member": "n = 0", "r²SCAN+rVV10": 5.5, "PBEsol": 3.8, "LDA": 6.4}, {"member": "n = 1 in 16 formula units, Ti₁₄Al₂O₃₁", "note": "By formal charges, its ions' shifts give a polarisation in µC/cm² of 7.8 in r²SCAN+rVV10, 8.1 in PBEsol and 7.9 in the LDA. Its own record lists a doubt.", "r²SCAN+rVV10": 9.7, "PBEsol": 5.5, "LDA": 10.6}, {"member": "n = 1 in 8 formula units, Ti₆Al₂O₁₅", "note": "As the cell repeats, its added Al atoms form endless sheets of sites under 4.7 Å apart. By formal charges, its ions' shifts give a polarisation in µC/cm² of 10.9 in r²SCAN+rVV10, 12.2 in PBEsol and 9.9 in the LDA.", "r²SCAN+rVV10": 26.4, "PBEsol": 25.2, "LDA": 25.2}], "agreement": {"margin": 0.4, "all methods": {"on_each_member's_sign": {"agree": 3, "disagree": 0}, "on_each_pair's_order": {"agree": 3, "disagree": 0}}, "PBEsol against r²SCAN+rVV10": {"on_each_member's_sign": {"agree": 3, "disagree": 0}, "on_each_pair's_order": {"agree": 3, "disagree": 0}, "mean_difference": -2.37, "mean_absolute_difference_as_percent_of_the_mean_size": 17.1, "mean_absolute_difference_in_changes_between_members_as_percent_of_their_mean_size": 14.4}, "LDA against r²SCAN+rVV10": {"on_each_member's_sign": {"agree": 3, "disagree": 0}, "on_each_pair's_order": {"agree": 3, "disagree": 0}, "mean_difference": 0.2, "mean_absolute_difference_as_percent_of_the_mean_size": 7.2, "mean_absolute_difference_in_changes_between_members_as_percent_of_their_mean_size": 10.0}}}, {"quantity": "the permittivity between fields of ±1 MV/cm normal to the film", "methods_and_checks": [{"for": ["n = 0"], "about": "DFT in VASP at 0 K, in small ordered cells, from structures that the learned potential PET-MAD proposed. Each functional has its own relaxations. Of the checks against measurements that bear on such cells, r²SCAN+rVV10 passed none and missed 1, as the members' records say."}, {"for": ["n = 1 in 16 formula units, Ti₁₄Al₂O₃₁", "n = 1 in 8 formula units, Ti₆Al₂O₁₅"], "about": "DFT in VASP at 0 K, in small ordered cells, from structures that the learned potential PET-MAD proposed. Each functional has its own relaxations. Of the checks against measurements that bear on such cells, r²SCAN+rVV10 passed none and missed 1, as the members' records say. A doped cell is one arrangement in one shape of cell, either of which can decide the sign of a change."}], "members": [{"member": "n = 0", "r²SCAN+rVV10": 187.0, "PBEsol": 228.0, "LDA": 160.0}, {"member": "n = 1 in 16 formula units, Ti₁₄Al₂O₃₁", "note": "Its own record lists a doubt.", "r²SCAN+rVV10": 76.3, "PBEsol": 96.4, "LDA": 70.1}, {"member": "n = 1 in 8 formula units, Ti₆Al₂O₁₅", "note": "As the cell repeats, its added Al atoms form endless sheets of sites under 4.7 Å apart.", "r²SCAN+rVV10": 31.8, "PBEsol": 30.8, "LDA": 35.1}], "agreement": {"margin": 4.8, "all methods": {"on_each_member's_sign": {"agree": 3, "disagree": 0}, "on_each_pair's_order": {"agree": 3, "disagree": 0}}, "PBEsol against r²SCAN+rVV10": {"on_each_member's_sign": {"agree": 3, "disagree": 0}, "on_each_pair's_order": {"agree": 3, "disagree": 0}, "mean_difference": 20.0, "mean_absolute_difference_as_percent_of_the_mean_size": 21.0, "mean_absolute_difference_in_changes_between_members_as_percent_of_their_mean_size": 27.1}, "LDA against r²SCAN+rVV10": {"on_each_member's_sign": {"agree": 3, "disagree": 0}, "on_each_pair's_order": {"agree": 3, "disagree": 0}, "mean_difference": -9.97, "mean_absolute_difference_as_percent_of_the_mean_size": 12.4, "mean_absolute_difference_in_changes_between_members_as_percent_of_their_mean_size": 19.5}}}, {"quantity": "the gap, in eV", "methods_and_checks": [{"for": ["n = 0"], "about": "DFT in VASP at 0 K, in small ordered cells, from structures that the learned potential PET-MAD proposed. Each functional has its own relaxations, but for the hybrids and any G₀W₀, which are on the r²SCAN+rVV10 structures. Of the checks against measurements that bear on such cells, HSE06 passed 1 and missed none, as the members' records say."}, {"for": ["n = 1 in 16 formula units, Ti₁₄Al₂O₃₁", "n = 1 in 8 formula units, Ti₆Al₂O₁₅"], "about": "DFT in VASP at 0 K, in small ordered cells, from structures that the learned potential PET-MAD proposed. Each functional has its own relaxations, but for the hybrids and any G₀W₀, which are on the r²SCAN+rVV10 structures. Of the checks against measurements that bear on such cells, HSE06 passed 1 and missed none, as the members' records say. A doped cell is one arrangement in one shape of cell, either of which can decide the sign of a change."}], "members": [{"member": "n = 0", "r²SCAN+rVV10": 2.36, "PBEsol": 2.0, "LDA": 1.98, "HSE06": 3.53, "dielectric-dependent hybrid": 3.15}, {"member": "n = 1 in 16 formula units, Ti₁₄Al₂O₃₁", "note": "Its own record lists a doubt.", "r²SCAN+rVV10": 2.4, "PBEsol": 2.03, "LDA": 2.02, "HSE06": 3.58, "dielectric-dependent hybrid": 3.4}, {"member": "n = 1 in 8 formula units, Ti₆Al₂O₁₅", "note": "As the cell repeats, its added Al atoms form endless sheets of sites under 4.7 Å apart.", "r²SCAN+rVV10": 2.6, "PBEsol": 2.2, "LDA": 2.18, "HSE06": 3.83, "dielectric-dependent hybrid": 3.82}], "agreement": {"margin": 0.02, "all methods": {"on_each_member's_sign": {"agree": 3, "disagree": 0}, "on_each_pair's_order": {"agree": 3, "disagree": 0}}, "PBEsol against r²SCAN+rVV10": {"on_each_member's_sign": {"agree": 3, "disagree": 0}, "on_each_pair's_order": {"agree": 3, "disagree": 0}, "mean_difference": -0.377, "mean_absolute_difference_as_percent_of_the_mean_size": 15.4, "mean_absolute_difference_in_changes_between_members_as_percent_of_their_mean_size": 16.7}, "LDA against r²SCAN+rVV10": {"on_each_member's_sign": {"agree": 3, "disagree": 0}, "on_each_pair's_order": {"agree": 3, "disagree": 0}, "mean_difference": -0.393, "mean_absolute_difference_as_percent_of_the_mean_size": 16.0, "mean_absolute_difference_in_changes_between_members_as_percent_of_their_mean_size": 16.7}, "HSE06 against r²SCAN+rVV10": {"on_each_member's_sign": {"agree": 3, "disagree": 0}, "on_each_pair's_order": {"agree": 3, "disagree": 0}, "mean_difference": 1.19, "mean_absolute_difference_as_percent_of_the_mean_size": 48.6, "mean_absolute_difference_in_changes_between_members_as_percent_of_their_mean_size": 25.0}, "dielectric-dependent hybrid against r²SCAN+rVV10": {"on_each_member's_sign": {"agree": 3, "disagree": 0}, "on_each_pair's_order": {"agree": 3, "disagree": 0}, "mean_difference": 1.0, "mean_absolute_difference_as_percent_of_the_mean_size": 40.9, "mean_absolute_difference_in_changes_between_members_as_percent_of_their_mean_size": 179.2}}}]}